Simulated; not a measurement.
{"formula": "V5Fe6Ga", "space_group": "Immm", "property": "magnetocrystalline anisotropy and orbital moments", "method": {"name": "r²SCAN with spin–orbit coupling, in the projected form, by second variation, summed by tetrahedra, without the spins' canting", "program": "dft", "known_error": "On 20 ferromagnetic metals in our tests, given their measured structures and orders, it had the measured easy direction for 16 and the anisotropy constant within a factor of two for 10, but another order can reverse its sign. r²SCAN has no unique form for spins that can tilt. On 60 random magnets with small cells, in the DFT code but with smearing, older PAW data and coarser k-meshes, the spin–orbit part in its multicollinear form, which we trust less, differed from the projected form's by a median of 21%, and had the other sign for 6."}, "notes": ["The anisotropy field is 2K/M, the magnetic hardness is √(K/μ₀M²), and the bound on the energy product is for a coercivity as large as that field.", "The anisotropy is for 0 K, and includes the dipolar energy. We haven't tested the orbital moments against measurements.", "The remaining notes are on the crystal's structure and ground state.", "r²SCAN puts the magnetic metals Cr, Fe and Co too low in energy beside many of their compounds, so one that has been made can seem unstable, most of all where that element is among its competing phases.", "r²SCAN can give a metal moments that are too large, or that the real one lacks, and can choose the wrong order."], "values": {"anisotropy_constant_MJ_per_m3": 0.19, "anisotropy_energy_meV_per_magnetic_atom": 0.017, "easy_axis": "a", "hard_axis": "c", "direction_is_clear_of_the_k_point_error": true, "anisotropy_field_T": 1.0, "magnetic_hardness_parameter": 1.03, "bound_on_the_energy_product_kJ_per_m3": 46, "spin_magnetisation_T": 0.48, "orbital_moments_μB": {"spins along a": {"V1": -0.022, "V2": -0.022, "V3": -0.023, "Fe1": 0.055, "Fe2": 0.056}, "spins along b": {"V1": -0.022, "V2": -0.023, "V3": -0.025, "Fe1": 0.052, "Fe2": 0.053}}}, "structure": {"cell": {"a": 4.147, "b": 5.886, "c": 12.429}, "sites": [["V", "2a", 0, 0, 0], ["V", "4i", 0, 0, 0.3382], ["V", "4j", 0.5, 0, 0.1683], ["Fe", "4h", 0, 0.2632, 0.5], ["Fe", "8l", 0, 0.2446, 0.1702], ["Ga", "2d", 0.5, 0, 0.5]], "relaxed_in": "r²SCAN", "starting_structure": "a calculated one from the Alexandria database"}, "ground_state": {"method": "r²SCAN", "program": "dft", "energy_above_hull_meV_per_atom": 94, "magnetic_order": "ferrimagnetic"}, "notes_on_the_results": {"notes": ["In the calculated order, spins are opposed in all of the Fe1–V1 pairs at 2.50 Å and in all of the Fe2–V3 pairs at 2.51 Å. An element's sites are numbered as they come in the structure. The real crystal's pattern can be another.", "Spin–orbit coupling is added to the collinear state by second variation. In r²SCAN the spin moments within atomic spheres are V1 −1.23, V2 −1.30, V3 −1.38, Fe1 2.41, Fe2 2.46 μB. The magnetic atoms are taken to be those of V1, V2, V3, Fe1 and Fe2.", "The easiest direction is a. Spins along b cost 0.0168 meV per magnetic atom more, and along c, the hardest, 0.0242. The barrier between the first two is K = 0.195 MJ/m³, to within about 0.043 from the k-points and how they are summed.", "In meV per magnetic atom, the energy along b less that along a is made of +0.0183 from spin–orbit coupling in second variation with smearing, −0.0011 from removing the smearing and −0.0004 from the dipolar fields between the atoms (without a sample's shape). Half the change in each element's spin–orbit energy is V −0.0005, Fe +0.0206, Ga −0.0016. That splits what two elements cause together equally between them, and would add up to the first part if second order were exact.", "Orbital moments are means over a site's atoms, projected on orthogonalised (Löwdin) atomic orbitals, in second variation, and positive where parallel to the atom's spin.", "The dipolar part is summed over the spin density of the run without spin–orbit coupling. It leaves out each atom's field on itself, taking an atom to be all the points that lie nearest to it. With touching spheres as the atoms, it would be −0.0005 meV per magnetic atom, in place of −0.0004.", "In its projected form, r²SCAN sees the spin density only along the direction that is being tested, so a tilt of the spins away from that direction has no exchange field. Symmetry lets the spins cant when they lie along some of these directions. The projected form leaves out the energy of that canting, which can exceed the whole anisotropy, and reverse its sign.", "The finest k-mesh has 1,944 points. The directions' energies are summed on it by tetrahedra, which have no smearing but converge more slowly with the k-mesh. The density, the spin and orbital moments and the elements' shares have a Gaussian smearing of 0.1 eV. The PAW data and the cutoff, of 561 eV, are the defaults of the DFT code."]}, "run_times": {"this_property": ["r²SCAN single point (12 atoms, 243 k-points, spin-polarised): 18 s on 8 vCPUs (Intel Xeon).", "NumPy and SciPy, dipolar sum over the spin density: 4 s on 8 vCPUs (Intel Xeon).", "r²SCAN single point with force-theorem magnetic anisotropy, continued from the converged state (12 atoms, 243 k-points, 1,944-point k-mesh for the non-self-consistent bands, spin-polarised): 3.0 min on 8 vCPUs (Intel Xeon).", "Together these used 27 vCPU-minutes."]}}